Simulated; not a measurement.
{"formula": "Ti6ZnSe2", "space_group": "P-62m", "property": "orbital make-up of the electronic states", "method": {"name": "r²SCAN, with Löwdin's projections of the states", "program": "our DFT code", "known_error": "In our tests on 61 crystals, our DFT code and VASP agreed within 0.05 eV on a centre and 1 point on a share nine times in ten, but another choice of orbitals often changes a share by 10 to 60% of itself, and typically moves a centre by 0.1 eV, or by 0.3 for an early metal's d and 0.7 for a metal's p."}, "notes": ["Our DFT code projects the states on free atoms' orbitals, made orthogonal by Löwdin's method, and our own script averages over energy, so counts and shares are approximate.", "A shell's centre is the mean energy of the middle 80% of its filled states, over all its element's atoms, and its marks are the means around their 10% and 90% points. Its count includes its share of the bonds, so a formally empty shell has one too.", "In our tests against measurement (in arXiv:1505.05245 and arXiv:2007.11150), r²SCAN put the d states of Zn and Cd 1.6 to 3.2 eV too high.", "Energies are from the Fermi level, and states are counted down to −17 eV. A shell may have gaps between its marks, so its centre is a mean and needn't be a level. Weight in a distant band can pull a mark far out, and the centre too.", "Densities of states are of both spins, and are converged to about 5%, except beside narrow peaks and in dips. Those at the Fermi level are averaged over about 0.1 eV, so beside a steep edge they take in its tail.", "The rest of the states lies in shells that aren't named, such as most elements' outer s, or in no orbital, as between the atoms. Most metals' empty p shells aren't projected on, so their neighbours' counts and shares take in part of that weight.", "These states are calculated without spin–orbit coupling, which would split Se 4p."], "structure": {"cell": {"a": 6.816, "c": 3.585}, "sites": [["Ti", "3f", 0.4135, 0, 0], ["Ti", "3g", 0.7485, 0, 0.5], ["Zn", "1a", 0, 0, 0], ["Se", "2d", "1/3", "2/3", 0.5]], "relaxed_in": "r²SCAN", "starting_structure": "a calculated one from the Alexandria database"}, "values": {"filled_shells": {"Ti 3d": {"electrons_per_atom": 3.1, "centre_eV": -1.62, "lower_mark_eV": -5.4, "upper_mark_eV": -0.5}, "Zn 3d": {"electrons_per_atom": 9.9, "centre_eV": -7.6, "lower_mark_eV": -7.7, "upper_mark_eV": -7.5}, "Se 4p": {"electrons_per_atom": 4.5, "centre_eV": -5.98, "lower_mark_eV": -7.2, "upper_mark_eV": -4.2}}, "states_at_the_fermi_level_per_eV_per_atom": 0.39, "mean_states_per_eV_per_atom_in_ranges_from_the_fermi_level": {"−1.5 to 0 eV": 1.03, "−0.3 to 0 eV": 0.36, "0 to 0.3 eV": 0.8, "0 to 1.5 eV": 1.0}, "shares_at_the_fermi_level_percent": {"Ti 3d": 89, "Se 4p": 2, "Zn 3d": 1, "the rest": 8}, "states_at_the_fermi_level_per_eV_per_atom_of_its_element": {"Ti 3d": 0.53, "Zn 3d": 0.02, "Se 4p": 0.038}}, "ground_state": {"method": "r²SCAN", "program": "our DFT code", "energy_above_hull_meV_per_atom": 43, "magnetic_order": "none"}, "notes_on_the_results": {"notes": ["Within 1.5 eV of the Fermi level the density of states, per eV and atom and averaged over about 0.1 eV, is highest (1.84) at −1.10 eV. It stays above half of that from −1.53 to −0.68 eV, which reaches beyond those 1.5 eV. Within 1.5 eV of the Fermi level it is lowest (0.35) at −0.10 eV."]}, "run_times": {"this_property": ["Our DFT code, r²SCAN single point with density of states (9 atoms, 360 k-points, 2,178-point k-mesh for the density of states): 62 s on 4 vCPUs (AMD EPYC)."]}}